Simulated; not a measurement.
{"material": "amorphous As₃₁Sb₁₅Se₅₄", "family": "chalcogenide glasses", "design": {"Ge": 0, "As": 31, "Sb": 15, "Si": 0, "Ga": 0, "chalcogens": {"Se": 100}}, "nominal_atomic_percent": {"As": 31, "Sb": 15, "Se": 54.0}, "method": "One small cell of this glass, which a learned potential quenched from the melt. r²SCAN-D3 in the DFT code relaxed the atoms without spin, in a cell whose volume the potential had set, and HSE06 was run on the result. A gap lies between a cell's highest filled and lowest empty levels at Γ. The gap without tail states leaves about four orbitals per hundred atoms out of each band. The formation energy is from the elements' crystals, with no correction. The quench is many orders of magnitude faster than any real melt's, and the glass has no hydrogen or pores, so a deposited film may be denser or lighter. This composition may crystallise or unmix when it is really melted. In tests r²SCAN-D3 lowered the potential's resting cells by 20 to 75 meV/atom, so the potential's structures are approximate. No glass with Sb and without Ge was compared with measurements. In such selenides this potential has given Sb four Se at 2.72 Å, where measured Ge–Ga–Sb–Se glasses have three at 2.58 Å, so this network may be its artefact.", "check_against_measurements": "None of these values has been checked against measurements.", "atoms_in_the_cell": {"As": 24, "Sb": 12, "Se": 42}, "shows_crystalline_order": false, "formation_energy_ev_per_atom": -0.063, "r2scan_gap_ev": 0.269, "r2scan_gap_without_tail_states_ev": 1.593, "hse06_gap_ev": 0.492, "hse06_gap_without_tail_states_ev": 2.022, "relaxation": {"converged": true, "steps": 16, "energy_change_ev": -1.666, "largest_force_left_ev_per_angstrom": 0.032}, "structure_from_the_learned_potential": {"cubic_cell_side_angstrom": 13.342, "positions_angstrom": {"As": [[4.923, 11.546, 0.414], [0.19, 1.283, 0.722], [0.966, 4.709, 0.217], [7.633, 5.912, 11.57], [11.858, 11.512, 9.393], [0.338, 7.006, 2.851], [9.547, 11.746, 10.307], [10.14, 8.325, 12.277], [0.456, 8.76, 10.539], [2.45, 1.983, 9.043], [7.095, 1.268, 0.744], [6.986, 9.042, 0.917], [0.325, 3.288, 3.591], [11.361, 5.382, 10.221], [5.434, 0.133, 8.596], [3.46, 8.498, 0.343], [4.429, 2.364, 3.57], [8.406, 2.806, 3.512], [2.134, 1.585, 6.522], [12.911, 13.271, 3.866], [1.438, 1.208, 2.86], [7.159, 4.759, 2.595], [10.408, 10.89, 12.485], [12.503, 3.455, 1.396]], "Sb": [[2.251, 11.838, 10.727], [9.22, 11.198, 6.479], [1.598, 4.608, 9.281], [7.812, 5.835, 6.472], [9.505, 10.62, 2.763], [4.706, 7.549, 5.332], [8.385, 2.095, 9.564], [12.855, 9.538, 5.515], [4.759, 6.846, 9.282], [4.321, 1.768, 11.733], [11.799, 5.512, 5.801], [4.258, 11.585, 5.772]], "Se": [[13.252, 4.166, 11.381], [11.415, 6.327, 3.329], [6.715, 8.209, 6.854], [11.463, 12.363, 7.172], [9.253, 12.661, 4.358], [7.581, 0.527, 7.617], [13.332, 9.387, 2.956], [10.224, 9.109, 5.156], [0.755, 0.619, 10.011], [10.135, 0.639, 10.877], [11.746, 9.102, 9.208], [8.283, 6.417, 3.938], [11.905, 2.004, 4.63], [6.547, 1.135, 3.25], [5.256, 4.572, 4.015], [9.183, 2.321, 1.308], [5.363, 11.127, 8.095], [9.652, 4.482, 11.65], [9.904, 2.896, 7.582], [11.855, 3.519, 8.753], [10.066, 6.742, 7.368], [3.791, 5.804, 7.125], [11.967, 13.038, 1.655], [9.085, 7.765, 1.064], [2.932, 9.369, 5.833], [3.351, 5.461, 11.001], [5.371, 7.229, 1.141], [4.512, 9.902, 11.957], [5.789, 3.155, 0.073], [0.441, 10.577, 12.143], [1.86, 9.897, 8.973], [7.062, 9.861, 3.176], [6.72, 5.076, 9.506], [6.089, 0.014, 10.953], [1.971, 12.534, 6.64], [0.046, 6.913, 0.429], [8.564, 11.679, 0.374], [3.321, 0.018, 0.093], [4.464, 1.779, 5.923], [3.482, 10.336, 1.897], [0.394, 7.17, 6.233], [8.319, 8.097, 10.743]]}}, "structure_relaxed_by_dft": {"cubic_cell_side_angstrom": 13.342, "positions_angstrom": {"As": [[5.108, 11.751, 0.297], [0.529, 1.287, 0.808], [1.057, 4.691, 0.237], [7.66, 5.959, 11.481], [11.903, 11.53, 9.467], [0.343, 6.979, 2.82], [9.642, 11.787, 10.425], [10.089, 8.352, 12.142], [0.586, 8.748, 10.605], [2.488, 1.893, 9.062], [7.272, 1.229, 0.368], [6.989, 9.014, 0.859], [0.411, 3.097, 3.737], [11.205, 5.675, 9.508], [5.384, 0.316, 8.568], [3.553, 8.708, 0.178], [4.311, 2.406, 3.654], [8.195, 2.568, 3.748], [1.82, 1.665, 6.623], [12.7, 13.089, 3.696], [1.487, 0.892, 3.089], [7.18, 4.617, 2.789], [10.488, 10.818, 12.542], [12.678, 3.386, 1.502]], "Sb": [[2.507, 11.795, 10.563], [9.294, 11.204, 6.542], [1.427, 4.441, 9.516], [7.644, 5.595, 6.665], [9.551, 10.487, 2.751], [4.888, 7.645, 5.34], [8.377, 2.05, 9.828], [12.894, 9.495, 5.508], [4.669, 7.037, 9.245], [4.265, 1.91, 11.823], [11.746, 5.403, 5.684], [4.013, 11.906, 5.697]], "Se": [[13.267, 3.915, 11.605], [11.422, 6.205, 3.259], [6.802, 8.124, 7.035], [11.5, 12.344, 7.252], [9.261, 12.582, 4.356], [7.625, 0.673, 7.72], [0.028, 9.356, 2.926], [10.324, 9.038, 5.367], [0.809, 0.551, 10.04], [10.258, 0.688, 11.014], [11.8, 9.124, 9.398], [8.273, 6.251, 4.159], [11.823, 1.863, 4.53], [6.343, 1.09, 3.646], [5.039, 4.65, 3.922], [9.074, 2.285, 1.374], [5.147, 11.336, 7.992], [9.773, 4.793, 11.266], [9.758, 2.808, 7.624], [11.802, 3.563, 8.509], [9.951, 6.639, 7.593], [3.777, 5.939, 7.094], [12.179, 13.004, 1.338], [9.066, 7.75, 0.935], [3.068, 9.464, 5.626], [3.128, 5.715, 10.948], [5.325, 7.216, 0.883], [4.733, 10.066, 11.852], [5.827, 3.16, 0.043], [0.753, 10.629, 12.121], [2.081, 9.647, 8.995], [7.085, 9.75, 3.179], [6.537, 5.135, 9.502], [6.152, 0.202, 10.925], [1.648, 12.579, 6.571], [0.035, 6.902, 0.429], [8.675, 11.654, 0.485], [3.284, 13.292, 13.293], [4.143, 1.919, 6.081], [3.719, 10.478, 1.842], [0.277, 7.059, 6.257], [8.171, 8.198, 10.7]]}}, "run_times": ["a learned potential's quench at 0.5 K/ps in LAMMPS, 4 melts to a run, 4 runs (400 atoms): 4,752 to 6,638 s each on 4 vCPUs (AMD EPYC, Intel Xeon).", "a learned potential's quench of 6 small cells in LAMMPS (78 atoms): 213 s on 4 vCPUs (AMD EPYC).", "r²SCAN-D3 relaxation, 6 runs (78 to 83 atoms): 299 to 525 s each on 16 vCPUs (Intel Xeon).", "r²SCAN-D3 single point, 6 runs (78 to 83 atoms): 12 to 27 s each on 16 vCPUs (AMD EPYC, Intel Xeon).", "HSE06 single point, 6 runs (78 to 83 atoms): 31 to 94 s each on 16 vCPUs (AMD EPYC, Intel Xeon)."]}